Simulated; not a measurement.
{"formula": "LaPd6Pt6", "space_group": "Immm", "property": "electric field gradients and quadrupole couplings", "method": {"name": "r²SCAN", "program": "our DFT code", "known_error": "These runs use's own PAW data, which differ from the ground state's."}, "notes": ["The gradients are for atoms at rest. Vzz is the tensor's principal value of largest size. A coupling is the size of eQVzz/h, for the isotope's tabulated quadrupole moment Q (Stone, IAEA, INDC(NDS)-0833, 2021). A site's number counts its element's sites in the structure's order.", "Spin–orbit coupling is left out, which can move the gradients at and beside Pt. In our tests it moved some heavy elements' by next to nothing, and Bi's in Bi₂Se₃ by over half."], "caution": "Some of these results are doubtful; see the notes after them.", "values": {"sites": {"La": {"Vzz_1e21_V_per_m2": 1.51, "asymmetry": 0.15, "isotope": "139La", "quadrupole_coupling_size_MHz": 7.54, "highest_NQR_line_MHz": 1.61}, "Pd1": {"Vzz_1e21_V_per_m2": 1.86, "asymmetry": 0.51, "isotope": "105Pd", "quadrupole_coupling_size_MHz": 29.6, "highest_NQR_line_MHz": 8.49}, "Pd2": {"Vzz_1e21_V_per_m2": -1.86, "asymmetry": 0.14, "isotope": "105Pd", "quadrupole_coupling_size_MHz": 29.7, "highest_NQR_line_MHz": 8.87}, "Pd3": {"Vzz_1e21_V_per_m2": 1.83, "asymmetry": 0.26, "isotope": "105Pd", "quadrupole_coupling_size_MHz": 29.2, "highest_NQR_line_MHz": 8.64}, "Pt1": {"Vzz_1e21_V_per_m2": -4.85, "asymmetry": 0.96, "Vzz_axis": "along c"}, "Pt2": {"Vzz_1e21_V_per_m2": 5.71, "asymmetry": 0.56, "Vzz_axis": "at 57° to its shortest bond (to Pd)"}}}, "structure": {"cell": {"a": 5.311, "b": 9.032, "c": 9.128}, "sites": [["La", "2a", 0, 0, 0], ["Pd", "4g", 0, 0.3474, 0], ["Pd", "4i", 0, 0, 0.3489], ["Pd", "4j", 0.5, 0, 0.2058], ["Pt", "4h", 0, 0.2711, 0.5], ["Pt", "8k", 0.25, 0.25, 0.25]], "relaxed_in": "r²SCAN", "starting_structure": "a calculated one from the Alexandria database"}, "ground_state": {"method": "r²SCAN", "program": "our DFT code", "energy_above_hull_meV_per_atom": 34, "magnetic_order": "none"}, "notes_on_the_results": {"notes": ["By Löwdin's projections in our DFT code, Pt1's d orbitals hold 8.97 electrons, and dxy + dx²−y² − (dxz + dyz)/2 − dz² is +0.22, with z along the axis of Vzz; Pt2's d orbitals hold 8.93 electrons, and dxy + dx²−y² − (dxz + dyz)/2 − dz² is −0.13, with z along the axis of Vzz. These counts move charge from anions to cations, so they compare only between sites with like neighbours, and to about 0.03 electron. A positive imbalance makes Vzz more positive, but uneven p orbitals, which aren't counted, often outweigh it.", "The gradient at Pd1, Pd2, Pd3, Pt1 and Pt2 is what is left of large parts that cancel. In our repeats of gradients over 0.3 × 10²¹ V/m² that passed our other checks, our DFT code's and VASP's sizes differed by over a quarter at 3 of 36 sites of Pd.", "At La, Pd1, Pd2 and Pd3, a coarser mesh of k-points may change the gradient by up to a quarter, or by 0.04 × 10²¹ V/m² where it is small.", "We haven't compared a gradient at Pt1 and Pt2 with measurement, so the known error doesn't cover it.", "Where the asymmetry is near 1, Vzz's sign and axis say little."]}, "run_times": {"this_property": ["Our DFT code, r²SCAN single point with electric field gradients (13 atoms, 864 k-points): 59 s on 4 vCPUs (Intel Xeon).", "Our DFT code, r²SCAN single point with electric field gradients on a coarser k-mesh as a check (13 atoms, 384 k-points): 35 s on 4 vCPUs (Intel Xeon).", "Our DFT code, r²SCAN single point (13 atoms, 384 k-points): 18 s on 16 vCPUs (AMD EPYC).", "Together these used 11 vCPU-minutes."]}}